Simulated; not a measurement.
{"series": "On fluorinated α-Al₂O₃(0001), with 10.2 F per nm², a reagent hands one CH₃ to one Al atom, and leaves with one of the surface's halogen atoms", "what_changes": "the reagent", "about": "These values are gathered from the members' own records, and the series may have further members that aren't given here. A pair of members is compared in the methods that have both. The methods disagree on it if two put it in opposite orders, each by more than any stated margin, and it's otherwise too close to tell if one is within that margin. Signs are counted likewise. A percentage is null where the mean size is within the margin. Agreement between methods doesn't show that they're right.", "quantities": [{"quantity": "the barrier from the lowest earlier minimum on the surface to the saddle, in eV", "methods_and_checks": ["A model of a step in thermal atomic layer etching. Materials and reagents are varied systematically, so this pair needn't be a known or workable etch. A star marks what is bound to the surface. Each gas is the one written molecule, though some would condense or form dimers, as those of Al and Ga do strongly. Plane-wave PAW DFT on slabs in the DFT code, with no zero-point terms. A learned potential proposed the structures, r²SCAN+rVV10 converged them, and any other method is a single point on those. This sort missed our check against the temperatures at which chlorosilanes begin to exchange Cl for F on fluoride powders, which tests only an order. Over 14 cases, the path's highest point over the free reagent in r²SCAN+rVV10 put 16 of 22 like pairs (73%) in the measured order, where the mark was 75% and chance gives 50%. No other reagent or sort of surface was tested. Si(CH₃)₄, which doesn't react, lay above SiCl₄ on 5 of the 5 fluorides that have both values, where the mark was 5 of 6. No single step's measured barrier was found. RPBE has no dispersion term, so can put a state that dispersion binds, as it does a large adsorbed molecule, far too high. The methods' agreement is therefore also counted without it. A search with twice the effort and another seed led DFT to a highest saddle or a product over 0.1 eV lower in 8 of 28 repeated cases (by up to 1.19 eV), and to another sort of outcome in 3. On bare oxides alone, it found a lower one in 4 of 7. "], "members": [{"member": "Al(CH₃)₃", "note": "No reliable value was found."}, {"member": "AlCl(CH₃)₂", "note": "No reliable value was found."}, {"member": "B(CH₃)₃", "note": "F* + B(CH₃)₃ → CH₃* + BF(CH₃)₂. B goes to a terminal F of the same Al atom. In r²SCAN+rVV10 this path's own products lie 0.1 eV above the saddle. It's on the prepared surface, which can rebuild to a lower form. Its own record lists a doubt.", "r²SCAN+rVV10": 0.38, "HSE06-D3(BJ)": 0.35, "rev-vdW-DF2": 0.37, "RPBE": 0.44, "ωB97M-V": 0.39}, {"member": "Ga(CH₃)₃", "note": "F* + Ga(CH₃)₃ → CH₃* + GaF(CH₃)₂. Ga goes to a terminal F of the same Al atom. It's on the prepared surface, which can rebuild to a lower form. No path was found."}, {"member": "In(CH₃)₃", "note": "F* + In(CH₃)₃ → CH₃* + InF(CH₃)₂. In goes to a terminal F of the same Al atom. It's on the prepared surface, which can rebuild to a lower form. No saddle was found on its path, and the barrier is unknown."}, {"member": "Si(CH₃)₄", "note": "F* + Si(CH₃)₄ → CH₃* + SiF(CH₃)₃. Si goes to a terminal F of the same Al atom. No path was converged up to one of its minima, so a higher saddle may lie there. It's on the prepared surface, which can rebuild to a lower form. Its own record lists a doubt.", "r²SCAN+rVV10": 1.03, "HSE06-D3(BJ)": 1.04, "rev-vdW-DF2": 1.0, "RPBE": 1.35, "ωB97M-V": 1.0}, {"member": "Zn(CH₃)₂", "note": "F* + Zn(CH₃)₂ → CH₃* + ZnF(CH₃). Zn goes to a terminal F of the same Al atom. In r²SCAN+rVV10 this path's own products lie 1.2 eV above the saddle. It's on the prepared surface, which can rebuild to a lower form. Its own record lists a doubt.", "r²SCAN+rVV10": 0.1, "HSE06-D3(BJ)": 0.1, "rev-vdW-DF2": 0.11, "RPBE": 0.18, "ωB97M-V": 0.09}], "agreement": {"margin": 0.03, "all methods but RPBE": {"on_each_member's_sign": {"agree": 3, "disagree": 0}, "on_each_pair's_order": {"agree": 3, "disagree": 0}}, "all methods": {"on_each_member's_sign": {"agree": 3, "disagree": 0}, "on_each_pair's_order": {"agree": 3, "disagree": 0}}, "HSE06-D3(BJ) against r²SCAN+rVV10": {"on_each_member's_sign": {"agree": 3, "disagree": 0}, "on_each_pair's_order": {"agree": 3, "disagree": 0}, "mean_difference": -0.00667, "mean_absolute_difference_as_percent_of_the_mean_size": 2.6, "mean_absolute_difference_in_changes_between_members_as_percent_of_their_mean_size": 4.3}, "rev-vdW-DF2 against r²SCAN+rVV10": {"on_each_member's_sign": {"agree": 3, "disagree": 0}, "on_each_pair's_order": {"agree": 3, "disagree": 0}, "mean_difference": -0.01, "mean_absolute_difference_as_percent_of_the_mean_size": 3.3, "mean_absolute_difference_in_changes_between_members_as_percent_of_their_mean_size": 4.3}, "ωB97M-V against r²SCAN+rVV10": {"on_each_member's_sign": {"agree": 3, "disagree": 0}, "on_each_pair's_order": {"agree": 3, "disagree": 0}, "mean_difference": -0.01, "mean_absolute_difference_as_percent_of_the_mean_size": 3.3, "mean_absolute_difference_in_changes_between_members_as_percent_of_their_mean_size": 4.3}, "RPBE against r²SCAN+rVV10": {"on_each_member's_sign": {"agree": 3, "disagree": 0}, "on_each_pair's_order": {"agree": 3, "disagree": 0}, "mean_difference": 0.153, "mean_absolute_difference_as_percent_of_the_mean_size": 30.5, "mean_absolute_difference_in_changes_between_members_as_percent_of_their_mean_size": 28.0}}}, {"quantity": "the largest rise on the whole way from the reactants to the products, any desorption included, in eV", "methods_and_checks": ["A model of a step in thermal atomic layer etching. Materials and reagents are varied systematically, so this pair needn't be a known or workable etch. A star marks what is bound to the surface. Each gas is the one written molecule, though some would condense or form dimers, as those of Al and Ga do strongly. Plane-wave PAW DFT on slabs in the DFT code, with no zero-point terms. A learned potential proposed the structures, r²SCAN+rVV10 converged them, and any other method is a single point on those. This sort missed our check against the temperatures at which chlorosilanes begin to exchange Cl for F on fluoride powders, which tests only an order. Over 14 cases, the path's highest point over the free reagent in r²SCAN+rVV10 put 16 of 22 like pairs (73%) in the measured order, where the mark was 75% and chance gives 50%. No other reagent or sort of surface was tested. Si(CH₃)₄, which doesn't react, lay above SiCl₄ on 5 of the 5 fluorides that have both values, where the mark was 5 of 6. No single step's measured barrier was found. RPBE has no dispersion term, so can put a state that dispersion binds, as it does a large adsorbed molecule, far too high. The methods' agreement is therefore also counted without it. A search with twice the effort and another seed led DFT to a highest saddle or a product over 0.1 eV lower in 8 of 28 repeated cases (by up to 1.19 eV), and to another sort of outcome in 3. On bare oxides alone, it found a lower one in 4 of 7. "], "members": [{"member": "Al(CH₃)₃", "note": "F* + Al(CH₃)₃ → CH₃* + AlF(CH₃)₂. Al goes to a terminal F of the same Al atom. The Al–F bond is already made at the path's start, and its forming may have a barrier. In r²SCAN+rVV10 this path's own products lie 0.9 eV above the saddle. It's on the prepared surface, which can rebuild to a lower form. In r²SCAN+rVV10 it is the leaving molecule's desorption (with any later settling of the surface), after the exchange, from the most strongly bound state that a separate search found, into which no path was calculated. Along the path alone it's 1.21 eV. Its own record lists a doubt.", "r²SCAN+rVV10": 2.0, "HSE06-D3(BJ)": 1.95, "rev-vdW-DF2": 1.72, "RPBE": 1.03, "ωB97M-V": 1.94}, {"member": "AlCl(CH₃)₂", "note": "F* + AlCl(CH₃)₂ → CH₃* + AlFCl(CH₃). Al goes to a terminal F of the same Al atom. The Al–F bond is already made at the path's start, and its forming may have a barrier. In r²SCAN+rVV10 this path's own products lie 1.1 eV above the saddle. It's on the prepared surface, which can rebuild to a lower form. In r²SCAN+rVV10 it is the leaving molecule's desorption (with any later settling of the surface), after the exchange, from the most strongly bound state that a separate search found, into which no path was calculated. Along the path alone it's 1.81 eV. Its own record lists a doubt.", "r²SCAN+rVV10": 1.93, "HSE06-D3(BJ)": 1.88, "rev-vdW-DF2": 1.63, "RPBE": 0.95, "ωB97M-V": 1.86}, {"member": "B(CH₃)₃", "note": "F* + B(CH₃)₃ → CH₃* + BF(CH₃)₂. B goes to a terminal F of the same Al atom. In r²SCAN+rVV10 this path's own products lie 0.1 eV above the saddle. It's on the prepared surface, which can rebuild to a lower form. In r²SCAN+rVV10 it is the leaving molecule's desorption (with any later settling of the surface), after the exchange, from the most strongly bound state that a separate search found, into which no path was calculated. Along the path alone it's 0.50 eV. Its own record lists a doubt.", "r²SCAN+rVV10": 0.93, "HSE06-D3(BJ)": 0.8, "rev-vdW-DF2": 0.72, "RPBE": 0.94, "ωB97M-V": 0.89}, {"member": "Ga(CH₃)₃", "note": "F* + Ga(CH₃)₃ → CH₃* + GaF(CH₃)₂. Ga goes to a terminal F of the same Al atom. It's on the prepared surface, which can rebuild to a lower form. No path was found."}, {"member": "In(CH₃)₃", "note": "F* + In(CH₃)₃ → CH₃* + InF(CH₃)₂. In goes to a terminal F of the same Al atom. It's on the prepared surface, which can rebuild to a lower form. No saddle was found on its path, and the barrier is unknown."}, {"member": "Si(CH₃)₄", "note": "F* + Si(CH₃)₄ → CH₃* + SiF(CH₃)₃. Si goes to a terminal F of the same Al atom. No path was converged up to one of its minima, so a higher saddle may lie there. It's on the prepared surface, which can rebuild to a lower form. Its own record lists a doubt.", "r²SCAN+rVV10": 1.03, "HSE06-D3(BJ)": 1.04, "rev-vdW-DF2": 1.0, "RPBE": 1.75, "ωB97M-V": 1.0}, {"member": "Zn(CH₃)₂", "note": "F* + Zn(CH₃)₂ → CH₃* + ZnF(CH₃). Zn goes to a terminal F of the same Al atom. In r²SCAN+rVV10 this path's own products lie 1.2 eV above the saddle. It's on the prepared surface, which can rebuild to a lower form. In r²SCAN+rVV10 it is the leaving molecule's desorption (with any later settling of the surface), after the exchange, from the most strongly bound state that a separate search found, into which no path was calculated. Along the path alone it's 1.25 eV. Its own record lists a doubt.", "r²SCAN+rVV10": 1.89, "HSE06-D3(BJ)": 1.79, "rev-vdW-DF2": 1.51, "RPBE": 0.84, "ωB97M-V": 1.85}], "agreement": {"margin": 0.03, "all methods but RPBE": {"on_each_member's_sign": {"agree": 5, "disagree": 0}, "on_each_pair's_order": {"agree": 9, "disagree": 0, "too_close_to_tell": 1}}, "all methods": {"on_each_member's_sign": {"agree": 5, "disagree": 0}, "on_each_pair's_order": {"agree": 4, "disagree": 4, "too_close_to_tell": 2}}, "HSE06-D3(BJ) against r²SCAN+rVV10": {"on_each_member's_sign": {"agree": 5, "disagree": 0}, "on_each_pair's_order": {"agree": 10, "disagree": 0}, "mean_difference": -0.064, "mean_absolute_difference_as_percent_of_the_mean_size": 4.4, "mean_absolute_difference_in_changes_between_members_as_percent_of_their_mean_size": 10.9}, "rev-vdW-DF2 against r²SCAN+rVV10": {"on_each_member's_sign": {"agree": 5, "disagree": 0}, "on_each_pair's_order": {"agree": 10, "disagree": 0}, "mean_difference": -0.24, "mean_absolute_difference_as_percent_of_the_mean_size": 15.4, "mean_absolute_difference_in_changes_between_members_as_percent_of_their_mean_size": 26.0}, "ωB97M-V against r²SCAN+rVV10": {"on_each_member's_sign": {"agree": 5, "disagree": 0}, "on_each_pair's_order": {"agree": 9, "disagree": 0, "too_close_to_tell": 1}, "mean_difference": -0.048, "mean_absolute_difference_as_percent_of_the_mean_size": 3.1, "mean_absolute_difference_in_changes_between_members_as_percent_of_their_mean_size": 3.3}, "RPBE against r²SCAN+rVV10": {"on_each_member's_sign": {"agree": 5, "disagree": 0}, "on_each_pair's_order": {"agree": 5, "disagree": 4, "too_close_to_tell": 1}, "mean_difference": -0.454, "mean_absolute_difference_as_percent_of_the_mean_size": 47.9, "mean_absolute_difference_in_changes_between_members_as_percent_of_their_mean_size": 149.0}}}, {"quantity": "the saddle's energy from the gas, in eV", "methods_and_checks": ["A model of a step in thermal atomic layer etching. Materials and reagents are varied systematically, so this pair needn't be a known or workable etch. A star marks what is bound to the surface. Each gas is the one written molecule, though some would condense or form dimers, as those of Al and Ga do strongly. Plane-wave PAW DFT on slabs in the DFT code, with no zero-point terms. A learned potential proposed the structures, r²SCAN+rVV10 converged them, and any other method is a single point on those. This sort missed our check against the temperatures at which chlorosilanes begin to exchange Cl for F on fluoride powders, which tests only an order. Over 14 cases, the path's highest point over the free reagent in r²SCAN+rVV10 put 16 of 22 like pairs (73%) in the measured order, where the mark was 75% and chance gives 50%. No other reagent or sort of surface was tested. Si(CH₃)₄, which doesn't react, lay above SiCl₄ on 5 of the 5 fluorides that have both values, where the mark was 5 of 6. No single step's measured barrier was found. RPBE has no dispersion term, so can put a state that dispersion binds, as it does a large adsorbed molecule, far too high. The methods' agreement is therefore also counted without it. A search with twice the effort and another seed led DFT to a highest saddle or a product over 0.1 eV lower in 8 of 28 repeated cases (by up to 1.19 eV), and to another sort of outcome in 3. On bare oxides alone, it found a lower one in 4 of 7. "], "members": [{"member": "Al(CH₃)₃", "note": "No reliable value was found."}, {"member": "AlCl(CH₃)₂", "note": "F* + AlCl(CH₃)₂ → CH₃* + AlFCl(CH₃). Al goes to a terminal F of the same Al atom. The Al–F bond is already made at the path's start, and its forming may have a barrier. In r²SCAN+rVV10 this path's own products lie 1.1 eV above the saddle. It's on the prepared surface, which can rebuild to a lower form. Its own record lists a doubt.", "r²SCAN+rVV10": -1.38, "HSE06-D3(BJ)": -1.35, "rev-vdW-DF2": -1.15, "RPBE": -0.28, "ωB97M-V": -1.37}, {"member": "B(CH₃)₃", "note": "F* + B(CH₃)₃ → CH₃* + BF(CH₃)₂. B goes to a terminal F of the same Al atom. In r²SCAN+rVV10 this path's own products lie 0.1 eV above the saddle. It's on the prepared surface, which can rebuild to a lower form. Its own record lists a doubt.", "r²SCAN+rVV10": -0.02, "HSE06-D3(BJ)": 0.01, "rev-vdW-DF2": 0.13, "RPBE": 0.94, "ωB97M-V": -0.01}, {"member": "Ga(CH₃)₃", "note": "F* + Ga(CH₃)₃ → CH₃* + GaF(CH₃)₂. Ga goes to a terminal F of the same Al atom. It's on the prepared surface, which can rebuild to a lower form. No path was found."}, {"member": "In(CH₃)₃", "note": "F* + In(CH₃)₃ → CH₃* + InF(CH₃)₂. In goes to a terminal F of the same Al atom. It's on the prepared surface, which can rebuild to a lower form. No saddle was found on its path, and the barrier is unknown."}, {"member": "Si(CH₃)₄", "note": "F* + Si(CH₃)₄ → CH₃* + SiF(CH₃)₃. Si goes to a terminal F of the same Al atom. No path was converged up to one of its minima, so a higher saddle may lie there. It's on the prepared surface, which can rebuild to a lower form. Its own record lists a doubt.", "r²SCAN+rVV10": 0.68, "HSE06-D3(BJ)": 0.69, "rev-vdW-DF2": 0.78, "RPBE": 1.75, "ωB97M-V": 0.64}, {"member": "Zn(CH₃)₂", "note": "F* + Zn(CH₃)₂ → CH₃* + ZnF(CH₃). Zn goes to a terminal F of the same Al atom. In r²SCAN+rVV10 this path's own products lie 1.2 eV above the saddle. It's on the prepared surface, which can rebuild to a lower form. Its own record lists a doubt.", "r²SCAN+rVV10": -0.59, "HSE06-D3(BJ)": -0.57, "rev-vdW-DF2": -0.33, "RPBE": 0.4, "ωB97M-V": -0.55}], "agreement": {"margin": 0.03, "all methods but RPBE": {"on_each_member's_sign": {"agree": 3, "disagree": 0, "too_close_to_tell": 1}, "on_each_pair's_order": {"agree": 6, "disagree": 0}}, "all methods": {"on_each_member's_sign": {"agree": 2, "disagree": 1, "too_close_to_tell": 1}, "on_each_pair's_order": {"agree": 6, "disagree": 0}}, "HSE06-D3(BJ) against r²SCAN+rVV10": {"on_each_member's_sign": {"agree": 3, "disagree": 0, "too_close_to_tell": 1}, "on_each_pair's_order": {"agree": 6, "disagree": 0}, "mean_difference": 0.0225, "mean_absolute_difference_as_percent_of_the_mean_size": 3.4, "mean_absolute_difference_in_changes_between_members_as_percent_of_their_mean_size": 1.0}, "rev-vdW-DF2 against r²SCAN+rVV10": {"on_each_member's_sign": {"agree": 3, "disagree": 0, "too_close_to_tell": 1}, "on_each_pair's_order": {"agree": 6, "disagree": 0}, "mean_difference": 0.185, "mean_absolute_difference_as_percent_of_the_mean_size": 27.7, "mean_absolute_difference_in_changes_between_members_as_percent_of_their_mean_size": 8.3}, "ωB97M-V against r²SCAN+rVV10": {"on_each_member's_sign": {"agree": 3, "disagree": 0, "too_close_to_tell": 1}, "on_each_pair's_order": {"agree": 6, "disagree": 0}, "mean_difference": 0.005, "mean_absolute_difference_as_percent_of_the_mean_size": 3.7, "mean_absolute_difference_in_changes_between_members_as_percent_of_their_mean_size": 3.6}, "RPBE against r²SCAN+rVV10": {"on_each_member's_sign": {"agree": 2, "disagree": 1, "too_close_to_tell": 1}, "on_each_pair's_order": {"agree": 6, "disagree": 0}, "mean_difference": 1.03, "mean_absolute_difference_as_percent_of_the_mean_size": 154.3, "mean_absolute_difference_in_changes_between_members_as_percent_of_their_mean_size": 7.4}}}, {"quantity": "the adsorption energy, in eV", "methods_and_checks": ["A model of a step in thermal atomic layer etching. Materials and reagents are varied systematically, so this pair needn't be a known or workable etch. A star marks what is bound to the surface. Each gas is the one written molecule, though some would condense or form dimers, as those of Al and Ga do strongly. Plane-wave PAW DFT on slabs in the DFT code, with no zero-point terms. A learned potential proposed the structures, r²SCAN+rVV10 converged them, and any other method is a single point on those. This sort missed our check against the temperatures at which chlorosilanes begin to exchange Cl for F on fluoride powders, which tests only an order. Over 14 cases, the path's highest point over the free reagent in r²SCAN+rVV10 put 16 of 22 like pairs (73%) in the measured order, where the mark was 75% and chance gives 50%. No other reagent or sort of surface was tested. Si(CH₃)₄, which doesn't react, lay above SiCl₄ on 5 of the 5 fluorides that have both values, where the mark was 5 of 6. No single step's measured barrier was found. RPBE has no dispersion term, so can put a state that dispersion binds, as it does a large adsorbed molecule, far too high. The methods' agreement is therefore also counted without it. A search with twice the effort and another seed led DFT to a highest saddle or a product over 0.1 eV lower in 8 of 28 repeated cases (by up to 1.19 eV), and to another sort of outcome in 3. On bare oxides alone, it found a lower one in 4 of 7. "], "members": [{"member": "Al(CH₃)₃", "note": "No reliable value was found."}, {"member": "AlCl(CH₃)₂", "note": "F* + AlCl(CH₃)₂ → CH₃* + AlFCl(CH₃). The gas is bound as an adduct, by its Al to the surface's F. It's on the prepared surface, which can rebuild to a lower form. Its own record lists a doubt.", "r²SCAN+rVV10": -1.77, "HSE06-D3(BJ)": -1.79, "rev-vdW-DF2": -1.55, "RPBE": -0.76, "ωB97M-V": -1.75}, {"member": "B(CH₃)₃", "note": "F* + B(CH₃)₃ → CH₃* + BF(CH₃)₂. It's on the prepared surface, which can rebuild to a lower form. Its own record lists a doubt.", "r²SCAN+rVV10": -0.4, "HSE06-D3(BJ)": -0.34, "rev-vdW-DF2": -0.24, "RPBE": 0.5, "ωB97M-V": -0.41}, {"member": "Ga(CH₃)₃", "note": "F* + Ga(CH₃)₃ → CH₃* + GaF(CH₃)₂. The gas is bound as an adduct, by its Ga to the surface's F. A ligand has all but passed to the surface. It's on the prepared surface, which can rebuild to a lower form. Its own record lists a doubt.", "r²SCAN+rVV10": -1.06, "HSE06-D3(BJ)": -1.02, "rev-vdW-DF2": -0.83, "RPBE": 0.05, "ωB97M-V": -1.0}, {"member": "In(CH₃)₃", "note": "F* + In(CH₃)₃ → CH₃* + InF(CH₃)₂. The gas is bound as an adduct, by its In to the surface's F. It's on the prepared surface, which can rebuild to a lower form. Its own record lists a doubt.", "r²SCAN+rVV10": -1.4, "HSE06-D3(BJ)": -1.34, "rev-vdW-DF2": -1.14, "RPBE": -0.28, "ωB97M-V": -1.29}, {"member": "Si(CH₃)₄", "note": "F* + Si(CH₃)₄ → CH₃* + SiF(CH₃)₃. It's on the prepared surface, which can rebuild to a lower form. Its own record lists a doubt.", "r²SCAN+rVV10": -0.35, "HSE06-D3(BJ)": -0.35, "rev-vdW-DF2": -0.22, "RPBE": 0.4, "ωB97M-V": -0.36}, {"member": "Zn(CH₃)₂", "note": "F* + Zn(CH₃)₂ → CH₃* + ZnF(CH₃). It's on the prepared surface, which can rebuild to a lower form. Its own record lists a doubt.", "r²SCAN+rVV10": -0.69, "HSE06-D3(BJ)": -0.67, "rev-vdW-DF2": -0.44, "RPBE": 0.23, "ωB97M-V": -0.64}], "agreement": {"margin": 0.03, "all methods but RPBE": {"on_each_member's_sign": {"agree": 6, "disagree": 0}, "on_each_pair's_order": {"agree": 14, "disagree": 0, "too_close_to_tell": 1}}, "all methods": {"on_each_member's_sign": {"agree": 2, "disagree": 4}, "on_each_pair's_order": {"agree": 14, "disagree": 1}}, "HSE06-D3(BJ) against r²SCAN+rVV10": {"on_each_member's_sign": {"agree": 6, "disagree": 0}, "on_each_pair's_order": {"agree": 14, "disagree": 0, "too_close_to_tell": 1}, "mean_difference": 0.0267, "mean_absolute_difference_as_percent_of_the_mean_size": 3.5, "mean_absolute_difference_in_changes_between_members_as_percent_of_their_mean_size": 5.7}, "rev-vdW-DF2 against r²SCAN+rVV10": {"on_each_member's_sign": {"agree": 6, "disagree": 0}, "on_each_pair's_order": {"agree": 14, "disagree": 0, "too_close_to_tell": 1}, "mean_difference": 0.208, "mean_absolute_difference_as_percent_of_the_mean_size": 22.0, "mean_absolute_difference_in_changes_between_members_as_percent_of_their_mean_size": 8.9}, "ωB97M-V against r²SCAN+rVV10": {"on_each_member's_sign": {"agree": 6, "disagree": 0}, "on_each_pair's_order": {"agree": 15, "disagree": 0}, "mean_difference": 0.0367, "mean_absolute_difference_as_percent_of_the_mean_size": 4.6, "mean_absolute_difference_in_changes_between_members_as_percent_of_their_mean_size": 8.0}, "RPBE against r²SCAN+rVV10": {"on_each_member's_sign": {"agree": 2, "disagree": 4}, "on_each_pair's_order": {"agree": 14, "disagree": 1}, "mean_difference": 0.968, "mean_absolute_difference_as_percent_of_the_mean_size": 102.5, "mean_absolute_difference_in_changes_between_members_as_percent_of_their_mean_size": 24.5}}}, {"quantity": "the reaction energy, in eV", "methods_and_checks": ["A model of a step in thermal atomic layer etching. Materials and reagents are varied systematically, so this pair needn't be a known or workable etch. A star marks what is bound to the surface. Each gas is the one written molecule, though some would condense or form dimers, as those of Al and Ga do strongly. Plane-wave PAW DFT on slabs in the DFT code, with no zero-point terms. A learned potential proposed the structures, r²SCAN+rVV10 converged them, and any other method is a single point on those. This sort missed our check against the temperatures at which chlorosilanes begin to exchange Cl for F on fluoride powders, which tests only an order. Over 14 cases, the path's highest point over the free reagent in r²SCAN+rVV10 put 16 of 22 like pairs (73%) in the measured order, where the mark was 75% and chance gives 50%. No other reagent or sort of surface was tested. Si(CH₃)₄, which doesn't react, lay above SiCl₄ on 5 of the 5 fluorides that have both values, where the mark was 5 of 6. No single step's measured barrier was found. RPBE has no dispersion term, so can put a state that dispersion binds, as it does a large adsorbed molecule, far too high. The methods' agreement is therefore also counted without it. A search with twice the effort and another seed led DFT to a highest saddle or a product over 0.1 eV lower in 8 of 28 repeated cases (by up to 1.19 eV), and to another sort of outcome in 3. On bare oxides alone, it found a lower one in 4 of 7. "], "members": [{"member": "Al(CH₃)₃", "note": "F* + Al(CH₃)₃ → CH₃* + AlF(CH₃)₂. It's on the prepared surface, which can rebuild to a lower form. Its own record lists a doubt.", "r²SCAN+rVV10": -0.43, "HSE06-D3(BJ)": -0.47, "rev-vdW-DF2": -0.48, "RPBE": -0.39, "ωB97M-V": -0.48}, {"member": "AlCl(CH₃)₂", "note": "F* + AlCl(CH₃)₂ → CH₃* + AlFCl(CH₃). It's on the prepared surface, which can rebuild to a lower form. Its own record lists a doubt.", "r²SCAN+rVV10": -0.27, "HSE06-D3(BJ)": -0.31, "rev-vdW-DF2": -0.32, "RPBE": -0.23, "ωB97M-V": -0.31}, {"member": "B(CH₃)₃", "note": "F* + B(CH₃)₃ → CH₃* + BF(CH₃)₂. It's on the prepared surface, which can rebuild to a lower form. Its own record lists a doubt.", "r²SCAN+rVV10": 0.1, "HSE06-D3(BJ)": 0.02, "rev-vdW-DF2": 0.04, "RPBE": 0.09, "ωB97M-V": 0.04}, {"member": "Ga(CH₃)₃", "note": "F* + Ga(CH₃)₃ → CH₃* + GaF(CH₃)₂. It's on the prepared surface, which can rebuild to a lower form. Its own record lists a doubt.", "r²SCAN+rVV10": 0.33, "HSE06-D3(BJ)": 0.29, "rev-vdW-DF2": 0.26, "RPBE": 0.31, "ωB97M-V": 0.31}, {"member": "In(CH₃)₃", "note": "F* + In(CH₃)₃ → CH₃* + InF(CH₃)₂. It's on the prepared surface, which can rebuild to a lower form. Its own record lists a doubt.", "r²SCAN+rVV10": 0.36, "HSE06-D3(BJ)": 0.35, "rev-vdW-DF2": 0.28, "RPBE": 0.33, "ωB97M-V": 0.39}, {"member": "Si(CH₃)₄", "note": "F* + Si(CH₃)₄ → CH₃* + SiF(CH₃)₃. It's on the prepared surface, which can rebuild to a lower form. Its own record lists a doubt.", "r²SCAN+rVV10": 0.04, "HSE06-D3(BJ)": 0.01, "rev-vdW-DF2": 0.03, "RPBE": 0.09, "ωB97M-V": 0.0}, {"member": "Zn(CH₃)₂", "note": "F* + Zn(CH₃)₂ → CH₃* + ZnF(CH₃). It's on the prepared surface, which can rebuild to a lower form. Its own record lists a doubt.", "r²SCAN+rVV10": 0.56, "HSE06-D3(BJ)": 0.5, "rev-vdW-DF2": 0.49, "RPBE": 0.54, "ωB97M-V": 0.53}], "agreement": {"margin": 0.03, "all methods but RPBE": {"on_each_member's_sign": {"agree": 5, "disagree": 0, "too_close_to_tell": 2}, "on_each_pair's_order": {"agree": 19, "disagree": 0, "too_close_to_tell": 2}}, "all methods": {"on_each_member's_sign": {"agree": 5, "disagree": 0, "too_close_to_tell": 2}, "on_each_pair's_order": {"agree": 19, "disagree": 0, "too_close_to_tell": 2}}, "HSE06-D3(BJ) against r²SCAN+rVV10": {"on_each_member's_sign": {"agree": 5, "disagree": 0, "too_close_to_tell": 2}, "on_each_pair's_order": {"agree": 19, "disagree": 0, "too_close_to_tell": 2}, "mean_difference": -0.0429, "mean_absolute_difference_as_percent_of_the_mean_size": 14.4, "mean_absolute_difference_in_changes_between_members_as_percent_of_their_mean_size": 6.0}, "rev-vdW-DF2 against r²SCAN+rVV10": {"on_each_member's_sign": {"agree": 6, "disagree": 0, "too_close_to_tell": 1}, "on_each_pair's_order": {"agree": 19, "disagree": 0, "too_close_to_tell": 2}, "mean_difference": -0.0557, "mean_absolute_difference_as_percent_of_the_mean_size": 18.7, "mean_absolute_difference_in_changes_between_members_as_percent_of_their_mean_size": 6.0}, "ωB97M-V against r²SCAN+rVV10": {"on_each_member's_sign": {"agree": 6, "disagree": 0, "too_close_to_tell": 1}, "on_each_pair's_order": {"agree": 20, "disagree": 0, "too_close_to_tell": 1}, "mean_difference": -0.03, "mean_absolute_difference_as_percent_of_the_mean_size": 12.9, "mean_absolute_difference_in_changes_between_members_as_percent_of_their_mean_size": 7.5}, "RPBE against r²SCAN+rVV10": {"on_each_member's_sign": {"agree": 7, "disagree": 0}, "on_each_pair's_order": {"agree": 19, "disagree": 0, "too_close_to_tell": 2}, "mean_difference": 0.00714, "mean_absolute_difference_as_percent_of_the_mean_size": 10.0, "mean_absolute_difference_in_changes_between_members_as_percent_of_their_mean_size": 9.3}}}]}